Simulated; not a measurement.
{"formula": "Tl2AgBr3Cl", "space_group": "Amm2", "property": "band gap", "method": {"name": "HSE06, without phonons or spin–orbit coupling, but for the values that name the coupling", "program": "dft", "known_error": "We have no test on such magnets, and in our tests on 44 magnetic insulators of 3d metals HSE06 missed the measured gap by 0.7 eV on average."}, "notes": ["Whether the gap is direct is judged in the zone of the magnetic cell, which is twice as large as the crystal's primitive cell and folds its bands.", "That is with the moments along c, and is only an estimate, since a magnet's band edges may be other states in the two methods.", "The remaining notes are on the crystal's structure and ground state.", "r²SCAN+rVV10 can choose the wrong magnetic order, or give one to a crystal that really has none."], "values": {"band_gap_eV": 0.81, "gap_type": "indirect", "least_direct_gap_eV": 0.94, "band_gap_with_spin_orbit_eV": 0.79, "sizes_of_the_largest_moments_within_atomic_spheres_μB": {"Ag": 0.31, "Br": 0.14, "Cl": 0.1}}, "structure": {"cell": {"a": 4.15, "b": 10.316, "c": 10.708}, "sites": [["Tl", "4d", 0, 0.2406, 0], ["Ag", "2b", 0.5, 0, 0.2519], ["Br", "2b", 0.5, 0, 0.491], ["Br", "4e", 0.5, 0.2504, 0.2509], ["Cl", "2b", 0.5, 0, 0.0222]], "relaxed_in": "r²SCAN+rVV10", "starting_structure": "a calculated one from the Open Quantum Materials Database"}, "ground_state": {"method": "r²SCAN+rVV10", "program": "dft", "energy_above_hull_meV_per_atom": 72, "band_gap_eV": 0.26, "band_gap_with_spin_orbit_eV": 0.25, "magnetic_order": "antiferromagnetic"}, "notes_on_the_results": {"notes": ["The gap with spin–orbit coupling is HSE06's, less the 0.02 eV that the coupling takes from the gap in r²SCAN+rVV10 on this structure.", "The coupling changes the ground state's gap by at most a third, and on average narrows its direct gaps by under a third of the least one, so the bands are taken not to be inverted by it."]}, "run_times": {"this_property": ["HSE06 single point with band energies, 2 runs (14 atoms, 3×3×3 k-mesh, spin-polarised): 39 s (bands at 5 k-points) and 41 s (bands at 4 k-points) on 16 vCPUs (AMD EPYC).", "PBEsol+U single point (14 atoms, 2×2×2 k-mesh, spin-polarised): 7 s on 4 vCPUs (Intel Xeon).", "HSE06 single point (14 atoms, 3×3×3 k-mesh, spin-polarised): 20 s on 16 vCPUs (AMD EPYC).", "Together these used 27 vCPU-minutes."]}}